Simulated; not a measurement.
{"series": "The ions of M(O)Me3, in the gas", "what_changes": "the central atom, M", "about": "These values are gathered from the members' own records, and the series may have further members that aren't given here. A pair of members is compared in the methods that have both. The methods disagree on it if two put it in opposite orders, each by more than any stated margin, and it's otherwise too close to tell if one is within that margin. Signs are counted likewise. A percentage is null where the mean size is within the margin. Agreement between methods doesn't show that they're right.", "quantities": [{"quantity": "the vertical ionisation energy, in eV", "methods_and_checks": ["Single points in PySCF, in a triple-zeta basis with diffuse functions (quadruple zeta for CCSD(T)), on ωB97X-D3(BJ) structures, with a shared spin–orbit shift and, unless the value is vertical, zero-point energy. A member may never have been made. The check that follows covers only the members that are marked as within it. On 24 measured vertical ionisation energies of transition metals' compounds (d⁰ and d¹⁰ halides and oxides, metallocenes and two carbonyls), ωB97M-V is off by a mean of 0.22 eV (2.3%), which passes the limit of 5% that was set beforehand, as do its trends."], "members": [{"member": "V(O)Me3", "note": "In the reference determinant of B2GP-PLYP-D3(BJ), V(O)Me3⁺ at the neutral's structure is a mixture of spins (⟨S²⟩ is 0.98, against 0.75 for a pure doublet), which makes B2GP-PLYP-D3(BJ) less sure.", "ωB97M-V": 10.27, "PBE0-D3(BJ)": 10.01, "r²SCAN-D4": 9.83, "B2GP-PLYP-D3(BJ)": 10.32, "CCSD(T)": 10.15}, {"member": "Nb(O)Me3", "ωB97M-V": 10.22, "PBE0-D3(BJ)": 9.88, "r²SCAN-D4": 9.63, "B2GP-PLYP-D3(BJ)": 9.95, "CCSD(T)": 10.12}, {"member": "Ta(O)Me3", "ωB97M-V": 10.34, "PBE0-D3(BJ)": 9.98, "r²SCAN-D4": 9.72, "B2GP-PLYP-D3(BJ)": 10.08, "CCSD(T)": 10.25}], "agreement": {"margin": 0.05, "all methods": {"on_each_member's_sign": {"agree": 3, "disagree": 0}, "on_each_pair's_order": {"agree": 1, "disagree": 1, "too_close_to_tell": 1}}, "PBE0-D3(BJ) against ωB97M-V": {"on_each_member's_sign": {"agree": 3, "disagree": 0}, "on_each_pair's_order": {"agree": 1, "disagree": 0, "too_close_to_tell": 2}, "mean_difference": -0.32, "mean_absolute_difference_as_percent_of_the_mean_size": 3.1, "mean_absolute_difference_in_changes_between_members_as_percent_of_their_mean_size": 83.3}, "r²SCAN-D4 against ωB97M-V": {"on_each_member's_sign": {"agree": 3, "disagree": 0}, "on_each_pair's_order": {"agree": 1, "disagree": 1, "too_close_to_tell": 1}, "mean_difference": -0.55, "mean_absolute_difference_as_percent_of_the_mean_size": 5.4, "mean_absolute_difference_in_changes_between_members_as_percent_of_their_mean_size": 150.0}, "B2GP-PLYP-D3(BJ) against ωB97M-V": {"on_each_member's_sign": {"agree": 3, "disagree": 0}, "on_each_pair's_order": {"agree": 1, "disagree": 1, "too_close_to_tell": 1}, "mean_difference": -0.16, "mean_absolute_difference_as_percent_of_the_mean_size": 1.9, "mean_absolute_difference_in_changes_between_members_as_percent_of_their_mean_size": 266.7}, "CCSD(T) against ωB97M-V": {"on_each_member's_sign": {"agree": 3, "disagree": 0}, "on_each_pair's_order": {"agree": 2, "disagree": 0, "too_close_to_tell": 1}, "mean_difference": -0.103, "mean_absolute_difference_as_percent_of_the_mean_size": 1.0, "mean_absolute_difference_in_changes_between_members_as_percent_of_their_mean_size": 25.0}}}, {"quantity": "the adiabatic ionisation energy, in eV", "methods_and_checks": ["Single points in PySCF, in a triple-zeta basis with diffuse functions (quadruple zeta for CCSD(T)), on ωB97X-D3(BJ) structures, with a shared spin–orbit shift and, unless the value is vertical, zero-point energy. A member may never have been made. Each ion has the lowest form that any start reached. Other isomers weren't searched for, and may lie lower. The check that follows covers only the members that are marked as within it. On 23 measured adiabatic ionisation energies of transition metals' compounds (small oxides, carbonyls, Cp compounds and three monofluorides), ωB97M-V is off by a mean of 0.22 eV (2.9%), which passes the limit of 5% that was set beforehand, as do its trends."], "members": [{"member": "V(O)Me3", "note": "V(O)Me3⁺ has 2 new V–H contacts at a bonding distance (1.96, 2.10 Å) and 1 new C–C contact at a bonding distance (1.54 Å). So this value isn't comparable with an intact ion's.", "ωB97M-V": 7.36, "PBE0-D3(BJ)": 7.35, "r²SCAN-D4": 7.73, "B2GP-PLYP-D3(BJ)": 7.69, "CCSD(T)": 7.63}, {"member": "Nb(O)Me3", "ωB97M-V": 9.32, "PBE0-D3(BJ)": 9.18, "r²SCAN-D4": 9.05, "B2GP-PLYP-D3(BJ)": 9.17, "CCSD(T)": 9.28}, {"member": "Ta(O)Me3", "ωB97M-V": 9.62, "PBE0-D3(BJ)": 9.4, "r²SCAN-D4": 9.26, "B2GP-PLYP-D3(BJ)": 9.44, "CCSD(T)": 9.53}], "agreement": {"margin": 0.05, "all methods": {"on_each_member's_sign": {"agree": 3, "disagree": 0}, "on_each_pair's_order": {"agree": 3, "disagree": 0}}, "PBE0-D3(BJ) against ωB97M-V": {"on_each_member's_sign": {"agree": 3, "disagree": 0}, "on_each_pair's_order": {"agree": 3, "disagree": 0}, "mean_difference": -0.123, "mean_absolute_difference_as_percent_of_the_mean_size": 1.4, "mean_absolute_difference_in_changes_between_members_as_percent_of_their_mean_size": 9.3}, "r²SCAN-D4 against ωB97M-V": {"on_each_member's_sign": {"agree": 3, "disagree": 0}, "on_each_pair's_order": {"agree": 3, "disagree": 0}, "mean_difference": -0.0867, "mean_absolute_difference_as_percent_of_the_mean_size": 3.8, "mean_absolute_difference_in_changes_between_members_as_percent_of_their_mean_size": 32.3}, "B2GP-PLYP-D3(BJ) against ωB97M-V": {"on_each_member's_sign": {"agree": 3, "disagree": 0}, "on_each_pair's_order": {"agree": 3, "disagree": 0}, "mean_difference": 0.0, "mean_absolute_difference_as_percent_of_the_mean_size": 2.5, "mean_absolute_difference_in_changes_between_members_as_percent_of_their_mean_size": 22.6}, "CCSD(T) against ωB97M-V": {"on_each_member's_sign": {"agree": 3, "disagree": 0}, "on_each_pair's_order": {"agree": 3, "disagree": 0}, "mean_difference": 0.0467, "mean_absolute_difference_as_percent_of_the_mean_size": 1.5, "mean_absolute_difference_in_changes_between_members_as_percent_of_their_mean_size": 15.9}}}, {"quantity": "the adiabatic electron affinity, in eV", "methods_and_checks": ["Single points in PySCF, in a triple-zeta basis with diffuse functions (quadruple zeta for CCSD(T)), on ωB97X-D3(BJ) structures, with a shared spin–orbit shift and, unless the value is vertical, zero-point energy. A member may never have been made. Each ion has the lowest form that any start reached. Other isomers weren't searched for, and may lie lower. The check that follows covers only the members that are marked as within it. On 36 measured adiabatic electron affinities of transition metals' compounds (mostly oxides and carbonyls, with only two halides), ωB97M-V is off by a mean of 0.20 eV (9.8%), which passes the limit of 12% that was set beforehand, as do its trends."], "members": [{"member": "V(O)Me3", "ωB97M-V": 1.65, "PBE0-D3(BJ)": 1.49, "r²SCAN-D4": 1.18, "B2GP-PLYP-D3(BJ)": 1.11, "CCSD(T)": 1.4}, {"member": "Nb(O)Me3", "ωB97M-V": 0.73, "PBE0-D3(BJ)": 0.59, "r²SCAN-D4": 0.5, "B2GP-PLYP-D3(BJ)": 0.54, "CCSD(T)": 0.67}, {"member": "Ta(O)Me3", "ωB97M-V": 0.24, "PBE0-D3(BJ)": 0.15, "r²SCAN-D4": 0.11, "B2GP-PLYP-D3(BJ)": 0.1, "CCSD(T)": 0.25}], "agreement": {"margin": 0.05, "all methods": {"on_each_member's_sign": {"agree": 3, "disagree": 0}, "on_each_pair's_order": {"agree": 3, "disagree": 0}}, "PBE0-D3(BJ) against ωB97M-V": {"on_each_member's_sign": {"agree": 3, "disagree": 0}, "on_each_pair's_order": {"agree": 3, "disagree": 0}, "mean_difference": -0.13, "mean_absolute_difference_as_percent_of_the_mean_size": 14.9, "mean_absolute_difference_in_changes_between_members_as_percent_of_their_mean_size": 5.0}, "r²SCAN-D4 against ωB97M-V": {"on_each_member's_sign": {"agree": 3, "disagree": 0}, "on_each_pair's_order": {"agree": 3, "disagree": 0}, "mean_difference": -0.277, "mean_absolute_difference_as_percent_of_the_mean_size": 31.7, "mean_absolute_difference_in_changes_between_members_as_percent_of_their_mean_size": 24.1}, "B2GP-PLYP-D3(BJ) against ωB97M-V": {"on_each_member's_sign": {"agree": 3, "disagree": 0}, "on_each_pair's_order": {"agree": 3, "disagree": 0}, "mean_difference": -0.29, "mean_absolute_difference_as_percent_of_the_mean_size": 33.2, "mean_absolute_difference_in_changes_between_members_as_percent_of_their_mean_size": 28.4}, "CCSD(T) against ωB97M-V": {"on_each_member's_sign": {"agree": 3, "disagree": 0}, "on_each_pair's_order": {"agree": 3, "disagree": 0}, "mean_difference": -0.1, "mean_absolute_difference_as_percent_of_the_mean_size": 12.2, "mean_absolute_difference_in_changes_between_members_as_percent_of_their_mean_size": 18.4}}}, {"quantity": "the peak of the total cross section for ionisation by electrons, in Å²", "methods_and_checks": ["The binary-encounter-Bethe (BEB) model, on PySCF's Hartree–Fock orbitals with its threshold moved to DFT's ionisation energy, or on G₀W₀'s levels from ωB97X-D3(BJ). Both have core potentials beyond Ne. On 1 measured peak cross section of a transition metal's compound, BEB on Hartree–Fock's levels is off by 0.30 Å² (2.0%), but that is too few to judge."], "members": [{"member": "V(O)Me3", "BEB on Hartree–Fock's levels": 13.6, "BEB on G₀W₀'s levels": 15.3}, {"member": "Nb(O)Me3", "BEB on Hartree–Fock's levels": 14.7, "BEB on G₀W₀'s levels": 16.6}, {"member": "Ta(O)Me3", "BEB on Hartree–Fock's levels": 14.6, "BEB on G₀W₀'s levels": 16.4}], "agreement": {"BEB on G₀W₀'s levels against BEB on Hartree–Fock's levels": {"on_each_member's_sign": {"agree": 3, "disagree": 0}, "on_each_pair's_order": {"agree": 3, "disagree": 0}, "mean_difference": 1.8, "mean_absolute_difference_as_percent_of_the_mean_size": 12.6, "mean_absolute_difference_in_changes_between_members_as_percent_of_their_mean_size": 18.2}}}, {"quantity": "the mean static electronic polarisability, in Å³", "methods_and_checks": ["ωB97M-V without its VV10 term, in PySCF, with all electrons in x2c-TZVPPall and diffuse functions. The polarisability is the electronic part alone, from the dipole in small static fields. The check that follows covers only the members that are marked as within it. On 16 measured polarisabilities (of hydrides, halides, three metallocenes and OsO4), ωB97M-V is off by a mean of 0.31 Å³ (3.6%), which passes the limit of 6% that was set beforehand, as do its trends."], "members": [{"member": "V(O)Me3", "ωB97M-V": 12.4}, {"member": "Nb(O)Me3", "ωB97M-V": 12.9}, {"member": "Ta(O)Me3", "ωB97M-V": 12.4}]}]}